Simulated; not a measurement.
{"material": "amorphous LuTaO₄ on GaN", "family": "amorphous insulators on GaN and silicon carbide", "design": {"channel": "GaN", "host": "Lu", "guest": "Ta", "share": 0.5, "nitrogen": 0}, "what": "one periodic stack of amorphous LuTaO₄ and GaN(0001), with two interfaces", "formula": "Ga120Lu17Ta17H18N120O77", "method": "Quenched from the melt with the learned potential PET-MAD, and partly relaxed in r²SCAN with the channel's inner planes held. The barriers use this stack's line-up, HSE06 edges for the channel, and dielectric-dependent PBE0 edges for the vibrating glass. The channel is two mirrored halves, whose backs are capped with hydrogen and face each other across a gap.", "check_against_measurements": {"summary": "Barriers for holes were compared with 18 photoemission values from three groups, mostly of simple oxides on GaN. A change of insulator within one group's values was 0.63 eV off, against 1.03 eV for predicting no change, but among the metal oxides alone it was hardly better than predicting no change. Barriers for electrons failed the same check (1.6 eV off, no better than no change), and oxynitrides, the interface's own dipole and the other properties are unchecked.", "properties": {"barrier for holes": {"bar": "missed, with an error in a change of 0.63 eV, where 0.5 was allowed and predicting no change gives 1.03", "least_change_taken_as_resolved": "0.65 eV"}}, "failed": {"barrier for electrons": "an error in a change of 1.63 eV, against a bar of 0.50 and 1.60 for predicting no change"}}, "known_limit": "Against 12 measured cases on GaN and SiC, ten of this method's conduction edges were within about 0.8 eV, as often high as low. MgO's was about 3 eV too low, and that of an oxide of Al and Ti 1.5 eV too high. So a change in the barrier for electrons between insulators was no better than predicting none.", "caveats": ["By our own rule, a cell is partly crystallised if its cations' strongest Bragg peak is over half a perfect crystal's. Glassy ones have 0.15 to 0.4 of it, and some lie between.", "The hybrid's gaps of these glasses can miss those of real films by about 2 eV either way. Silica's is 9.9 eV against a measured 8.9 (Afanas'ev and Stesmans, 2000), and MgO's barriers on GaN are 2.3 eV for holes and 0.1 for electrons, against a measured 1.2 and 2.8 (Supardan and colleagues, 2019)."], "against_photoemission": "This very pair wasn't compared. In the check's Ta₂O₅ on GaN, the insulator's conduction edge over the channel's valence edge is 0.78 eV above one group's measured value, and the barrier for holes is 0.44 eV above one group's measured value. This design may miss by another amount.", "quench_ps": 13.8, "partly_crystallised": false, "strongest_bragg_peak_of_the_cations": 0.26, "barriers_ev": {"electrons": 1.967, "holes": 0.848}, "r2scan_gap_at_one_k_point_ev": 2.408, "largest_force_left_ev_angstrom": 0.057, "structure_from_learned_potential": {"lattice_angstrom": [[9.567, 5.524, 0.0], [-9.567, 5.524, 0.0], [0.0, 0.0, 44.707]], "sites_fractional": [["Ga", 0.9949, 0.4994, 0.6253], ["Ga", 0.1657, 0.8328, 0.6263], ["Ga", 0.0003, 0.0001, 0.6289], ["Ga", 0.165, 0.3323, 0.6253], ["Ga", 0.3302, 0.6665, 0.6256], ["Ga", 0.3381, 0.1641, 0.6265], ["Ga", 0.5019, 0.5035, 0.627], ["Ga", 0.6722, 0.8425, 0.6285], ["Ga", 0.4996, 0.9981, 0.6265], ["Ga", 0.6647, 0.3351, 0.6289], ["Ga", 0.8298, 0.6634, 0.6293], ["Ga", 0.8306, 0.168, 0.6276], ["N", 0.1643, 0.665, 0.6125], ["N", 0.3334, 0.997, 0.6118], ["N", 0.1687, 0.1665, 0.614], ["N", 0.3326, 0.4999, 0.6132], ["N", 0.4998, 0.8307, 0.6132], ["N", 0.4996, 0.3358, 0.6132], ["N", 0.6682, 0.6725, 0.6137], ["N", 0.8372, 0.0048, 0.6133], ["N", 0.6636, 0.1688, 0.6133], ["N", 0.83, 0.4995, 0.6131], ["N", 0.9971, 0.8315, 0.6141], ["N", 0.9983, 0.3329, 0.6129], ["Ga", 0.1665, 0.6667, 0.5688], ["Ga", 0.3335, 0.9996, 0.5688], ["Ga", 0.1667, 0.1658, 0.5697], ["Ga", 0.3339, 0.5, 0.5691], ["Ga", 0.5007, 0.8332, 0.5693], ["Ga", 0.5003, 0.3337, 0.5695], ["Ga", 0.6675, 0.6681, 0.57], ["Ga", 0.834, 0.0005, 0.5697], ["Ga", 0.6662, 0.1675, 0.5696], ["Ga", 0.8321, 0.5001, 0.5695], ["Ga", 0.999, 0.8328, 0.57], ["Ga", 0.9992, 0.3327, 0.5691], ["N", 0.0, 0.5, 0.5552], ["N", 0.1667, 0.8333, 0.5552], ["N", 0.0, 0.0, 0.5552], ["N", 0.1667, 0.3333, 0.5552], ["N", 0.3333, 0.6667, 0.5552], ["N", 0.3333, 0.1667, 0.5552], ["N", 0.5, 0.5, 0.5552], ["N", 0.6667, 0.8333, 0.5552], ["N", 0.5, 0.0, 0.5552], ["N", 0.6667, 0.3333, 0.5552], ["N", 0.8333, 0.6667, 0.5552], ["N", 0.8333, 0.1667, 0.5552], ["Ga", 0.0, 0.5, 0.5114], ["Ga", 0.1667, 0.8333, 0.5114], ["Ga", 0.0, 0.0, 0.5114], ["Ga", 0.1667, 0.3333, 0.5114], ["Ga", 0.3333, 0.6667, 0.5114], ["Ga", 0.3333, 0.1667, 0.5114], ["Ga", 0.5, 0.5, 0.5114], ["Ga", 0.6667, 0.8333, 0.5114], ["Ga", 0.5, 0.0, 0.5114], ["Ga", 0.6667, 0.3333, 0.5114], ["Ga", 0.8333, 0.6667, 0.5114], ["Ga", 0.8333, 0.1667, 0.5114], ["N", 0.1667, 0.6667, 0.4971], ["N", 0.3333, 1.0, 0.4971], ["N", 0.1667, 0.1667, 0.4971], ["N", 0.3333, 0.5, 0.4971], ["N", 0.5, 0.8333, 0.4971], ["N", 0.5, 0.3333, 0.4971], ["N", 0.6667, 0.6667, 0.4971], ["N", 0.8333, 1.0, 0.4971], ["N", 0.6667, 0.1667, 0.4971], ["N", 0.8333, 0.5, 0.4971], ["N", 0.0, 0.8333, 0.4971], ["N", 1.0, 0.3333, 0.4971], ["Ga", 0.1667, 0.6667, 0.4533], ["Ga", 0.3333, 1.0, 0.4533], ["Ga", 0.1667, 0.1667, 0.4533], ["Ga", 0.3333, 0.5, 0.4533], ["Ga", 0.5, 0.8333, 0.4533], ["Ga", 0.5, 0.3333, 0.4533], ["Ga", 0.6667, 0.6667, 0.4533], ["Ga", 0.8333, 1.0, 0.4533], ["Ga", 0.6667, 0.1667, 0.4533], ["Ga", 0.8333, 0.5, 0.4533], ["Ga", 0.0, 0.8333, 0.4533], ["Ga", 1.0, 0.3333, 0.4533], ["N", 0.0, 0.5, 0.439], ["N", 0.1667, 0.8333, 0.439], ["N", 0.0, 0.0, 0.439], ["N", 0.1667, 0.3333, 0.439], ["N", 0.3333, 0.6667, 0.439], ["N", 0.3333, 0.1667, 0.439], ["N", 0.5, 0.5, 0.439], ["N", 0.6667, 0.8333, 0.439], ["N", 0.5, 0.0, 0.439], ["N", 0.6667, 0.3333, 0.439], ["N", 0.8333, 0.6667, 0.439], ["N", 0.8333, 0.1667, 0.439], ["Ga", 0.0, 0.5, 0.3952], ["Ga", 0.1667, 0.8333, 0.3952], ["Ga", 0.0, 0.0, 0.3952], ["Ga", 0.1667, 0.3333, 0.3952], ["Ga", 0.3333, 0.6667, 0.3952], ["Ga", 0.3333, 0.1667, 0.3952], ["Ga", 0.5, 0.5, 0.3952], ["Ga", 0.6667, 0.8333, 0.3952], ["Ga", 0.5, 0.0, 0.3952], ["Ga", 0.6667, 0.3333, 0.3952], ["Ga", 0.8333, 0.6667, 0.3952], ["Ga", 0.8333, 0.1667, 0.3952], ["N", 0.1667, 0.6667, 0.3809], ["N", 0.3333, 1.0, 0.3809], ["N", 0.1667, 0.1667, 0.3809], ["N", 0.3333, 0.5, 0.3809], ["N", 0.5, 0.8333, 0.3809], ["N", 0.5, 0.3333, 0.3809], ["N", 0.6667, 0.6667, 0.3809], ["N", 0.8333, 1.0, 0.3809], ["N", 0.6667, 0.1667, 0.3809], ["N", 0.8333, 0.5, 0.3809], ["N", 0.0, 0.8333, 0.3809], ["N", 1.0, 0.3333, 0.3809], ["H", 0.3333, 1.0, 0.3581], ["H", 0.1667, 0.1667, 0.3581], ["H", 0.3333, 0.5, 0.3581], ["H", 0.5, 0.8333, 0.3581], ["H", 0.6667, 0.6667, 0.3581], ["H", 0.6667, 0.1667, 0.3581], ["H", 0.8333, 0.5, 0.3581], ["H", 0.0, 0.8333, 0.3581], ["H", 1.0, 0.3333, 0.3581], ["Ga", 0.0014, 0.5006, 0.0036], ["Ga", 0.1702, 0.8346, 0.0013], ["Ga", 0.9992, 0.9984, 0.9945], ["Ga", 0.1673, 0.3302, 0.0029], ["Ga", 0.3332, 0.6679, 0.002], ["Ga", 0.3339, 0.1677, 0.0009], ["Ga", 0.4973, 0.5001, 0.9991], ["Ga", 0.6667, 0.842, 0.9994], ["Ga", 0.4995, 0.0043, 0.0006], ["Ga", 0.6661, 0.3373, 0.9998], ["Ga", 0.8332, 0.6688, 0.0005], ["Ga", 0.8377, 0.1701, 0.002], ["N", 0.1679, 0.668, 0.0162], ["N", 0.3354, 0.0023, 0.0152], ["N", 0.1618, 0.1606, 0.0137], ["N", 0.3332, 0.5002, 0.0153], ["N", 0.4992, 0.837, 0.0141], ["N", 0.5005, 0.3363, 0.0146], ["N", 0.6648, 0.6713, 0.013], ["N", 0.8376, 0.0012, 0.0135], ["N", 0.6682, 0.1704, 0.014], ["N", 0.8331, 0.5015, 0.0147], ["N", 0.0015, 0.837, 0.0132], ["N", 0.0021, 0.3338, 0.0159], ["Ga", 0.1672, 0.6674, 0.0591], ["Ga", 0.3338, 0.0003, 0.0585], ["Ga", 0.165, 0.1642, 0.0577], ["Ga", 0.334, 0.5001, 0.0586], ["Ga", 0.5004, 0.8341, 0.0582], ["Ga", 0.5002, 0.334, 0.058], ["Ga", 0.666, 0.6672, 0.0574], ["Ga", 0.835, 0.9995, 0.0575], ["Ga", 0.6667, 0.1675, 0.058], ["Ga", 0.8327, 0.5002, 0.0584], ["Ga", 0.0003, 0.8349, 0.0573], ["Ga", 0.0003, 0.3331, 0.0592], ["N", 0.0, 0.5, 0.0724], ["N", 0.1667, 0.8333, 0.0724], ["N", 0.0, 0.0, 0.0724], ["N", 0.1667, 0.3333, 0.0724], ["N", 0.3333, 0.6667, 0.0724], ["N", 0.3333, 0.1667, 0.0724], ["N", 0.5, 0.5, 0.0724], ["N", 0.6667, 0.8333, 0.0724], ["N", 0.5, 0.0, 0.0724], ["N", 0.6667, 0.3333, 0.0724], ["N", 0.8333, 0.6667, 0.0724], ["N", 0.8333, 0.1667, 0.0724], ["Ga", 0.0, 0.5, 0.1162], ["Ga", 0.1667, 0.8333, 0.1162], ["Ga", 0.0, 0.0, 0.1162], ["Ga", 0.1667, 0.3333, 0.1162], ["Ga", 0.3333, 0.6667, 0.1162], ["Ga", 0.3333, 0.1667, 0.1162], ["Ga", 0.5, 0.5, 0.1162], ["Ga", 0.6667, 0.8333, 0.1162], ["Ga", 0.5, 0.0, 0.1162], ["Ga", 0.6667, 0.3333, 0.1162], ["Ga", 0.8333, 0.6667, 0.1162], ["Ga", 0.8333, 0.1667, 0.1162], ["N", 0.1667, 0.6667, 0.1305], ["N", 0.3333, 1.0, 0.1305], ["N", 0.1667, 0.1667, 0.1305], ["N", 0.3333, 0.5, 0.1305], ["N", 0.5, 0.8333, 0.1305], ["N", 0.5, 0.3333, 0.1305], ["N", 0.6667, 0.6667, 0.1305], ["N", 0.8333, 1.0, 0.1305], ["N", 0.6667, 0.1667, 0.1305], ["N", 0.8333, 0.5, 0.1305], ["N", 0.0, 0.8333, 0.1305], ["N", 1.0, 0.3333, 0.1305], ["Ga", 0.1667, 0.6667, 0.1743], ["Ga", 0.3333, 1.0, 0.1743], ["Ga", 0.1667, 0.1667, 0.1743], ["Ga", 0.3333, 0.5, 0.1743], ["Ga", 0.5, 0.8333, 0.1743], ["Ga", 0.5, 0.3333, 0.1743], ["Ga", 0.6667, 0.6667, 0.1743], ["Ga", 0.8333, 1.0, 0.1743], ["Ga", 0.6667, 0.1667, 0.1743], ["Ga", 0.8333, 0.5, 0.1743], ["Ga", 0.0, 0.8333, 0.1743], ["Ga", 1.0, 0.3333, 0.1743], ["N", 0.0, 0.5, 0.1886], ["N", 0.1667, 0.8333, 0.1886], ["N", 0.0, 0.0, 0.1886], ["N", 0.1667, 0.3333, 0.1886], ["N", 0.3333, 0.6667, 0.1886], ["N", 0.3333, 0.1667, 0.1886], ["N", 0.5, 0.5, 0.1886], ["N", 0.6667, 0.8333, 0.1886], ["N", 0.5, 0.0, 0.1886], ["N", 0.6667, 0.3333, 0.1886], ["N", 0.8333, 0.6667, 0.1886], ["N", 0.8333, 0.1667, 0.1886], ["Ga", 0.0, 0.5, 0.2324], ["Ga", 0.1667, 0.8333, 0.2324], ["Ga", 0.0, 0.0, 0.2324], ["Ga", 0.1667, 0.3333, 0.2324], ["Ga", 0.3333, 0.6667, 0.2324], ["Ga", 0.3333, 0.1667, 0.2324], ["Ga", 0.5, 0.5, 0.2324], ["Ga", 0.6667, 0.8333, 0.2324], ["Ga", 0.5, 0.0, 0.2324], ["Ga", 0.6667, 0.3333, 0.2324], ["Ga", 0.8333, 0.6667, 0.2324], ["Ga", 0.8333, 0.1667, 0.2324], ["N", 0.1667, 0.6667, 0.2467], ["N", 0.3333, 1.0, 0.2467], ["N", 0.1667, 0.1667, 0.2467], ["N", 0.3333, 0.5, 0.2467], ["N", 0.5, 0.8333, 0.2467], ["N", 0.5, 0.3333, 0.2467], ["N", 0.6667, 0.6667, 0.2467], ["N", 0.8333, 1.0, 0.2467], ["N", 0.6667, 0.1667, 0.2467], ["N", 0.8333, 0.5, 0.2467], ["N", 0.0, 0.8333, 0.2467], ["N", 1.0, 0.3333, 0.2467], ["H", 0.3333, 1.0, 0.2695], ["H", 0.1667, 0.1667, 0.2695], ["H", 0.3333, 0.5, 0.2695], ["H", 0.5, 0.8333, 0.2695], ["H", 0.6667, 0.6667, 0.2695], ["H", 0.6667, 0.1667, 0.2695], ["H", 0.8333, 0.5, 0.2695], ["H", 0.0, 0.8333, 0.2695], ["H", 1.0, 0.3333, 0.2695], ["O", 0.4917, 0.5018, 0.958], ["O", 0.9325, 0.5793, 0.8516], ["O", 0.9774, 0.7346, 0.7349], ["Lu", 0.107, 0.093, 0.8374], ["Ta", 0.6777, 0.0468, 0.697], ["Ta", 0.9221, 0.0877, 0.7609], ["O", 0.209, 0.1076, 0.9072], ["O", 0.1253, 0.4747, 0.7261], ["Lu", 0.3144, 0.9985, 0.9312], ["Lu", 0.3901, 0.1248, 0.8642], ["Ta", 0.6749, 0.2822, 0.8137], ["O", 0.1672, 0.666, 0.8112], ["O", 0.9825, 0.0462, 0.8765], ["O", 0.9863, 0.9878, 0.9515], ["O", 0.1544, 0.2396, 0.7334], ["O", 0.6766, 0.6796, 0.7154], ["O", 0.2376, 0.5118, 0.7876], ["O", 0.3092, 0.6403, 0.6691], ["O", 0.0908, 0.5343, 0.9089], ["Ta", 0.8546, 0.6102, 0.7637], ["Ta", 0.1773, 0.4916, 0.9424], ["O", 0.6437, 0.6026, 0.8474], ["O", 0.5658, 0.1148, 0.7146], ["Lu", 0.4979, 0.2901, 0.7581], ["Lu", 0.7468, 0.8043, 0.8209], ["Lu", 0.1947, 0.173, 0.6919], ["O", 0.1931, 0.9561, 0.8429], ["O", 0.3655, 0.3683, 0.7762], ["O", 0.7583, 0.9491, 0.7803], ["O", 0.8389, 0.1626, 0.9606], ["O", 0.6909, 0.3885, 0.8659], ["O", 0.3135, 0.2546, 0.8442], ["Ta", 0.2479, 0.4145, 0.7533], ["Ta", 0.6809, 0.0505, 0.9385], ["Lu", 0.8893, 0.3805, 0.8753], ["O", 0.0109, 0.0054, 0.67], ["O", 0.6376, 0.198, 0.7765], ["O", 0.4372, 0.7999, 0.7734], ["Ta", 0.0791, 0.759, 0.8342], ["O", 0.8324, 0.7667, 0.9017], ["Lu", 0.4502, 0.4537, 0.8222], ["O", 0.8491, 0.5185, 0.9069], ["O", 0.099, 0.8492, 0.9081], ["O", 0.5834, 0.8773, 0.7229], ["O", 0.9116, 0.7836, 0.8453], ["O", 0.184, 0.83, 0.6673], ["O", 0.7323, 0.2298, 0.9116], ["Ta", 0.6302, 0.4828, 0.6957], ["O", 0.3422, 0.1387, 0.667], ["O", 0.1951, 0.7149, 0.8659], ["O", 0.4693, 0.2342, 0.9081], ["Ta", 0.7817, 0.6069, 0.8718], ["O", 0.7176, 0.4753, 0.7362], ["O", 0.1866, 0.8282, 0.9609], ["O", 0.5272, 0.6678, 0.8021], ["O", 0.158, 0.3392, 0.6687], ["O", 0.54, 0.1365, 0.8351], ["O", 0.4344, 0.7208, 0.8907], ["O", 0.2677, 0.4564, 0.9083], ["Lu", 0.0253, 0.4318, 0.8061], ["O", 0.6841, 0.9684, 0.903], ["O", 0.0385, 0.0473, 0.7922], ["O", 0.5909, 0.3907, 0.8027], ["O", 0.8, 0.1686, 0.6677], ["Ta", 0.6594, 0.3588, 0.9172], ["Lu", 0.9017, 0.8246, 0.6995], ["O", 0.0185, 0.2766, 0.7764], ["O", 0.6196, 0.5134, 0.906], ["O", 0.8101, 0.649, 0.6702], ["Ta", 0.3257, 0.965, 0.6909], ["Ta", 0.237, 0.576, 0.8753], ["O", 0.2048, 0.0121, 0.7143], ["O", 0.3238, 0.8631, 0.7232], ["O", 0.0234, 0.5007, 0.9625], ["O", 0.3986, 0.5665, 0.7329], ["Lu", 0.3432, 0.3191, 0.93], ["O", 0.5136, 0.528, 0.6685], ["O", 0.0843, 0.4231, 0.8546], ["O", 0.6766, 0.8766, 0.6697], ["O", 0.3191, 0.6464, 0.9602], ["O", 0.4623, 0.3486, 0.714], ["O", 0.5126, 0.0203, 0.9575], ["O", 0.9997, 0.495, 0.6673], ["O", 0.7541, 0.6891, 0.779], ["Lu", 0.4846, 0.9936, 0.7555], ["O", 0.1726, 0.3336, 0.9606], ["O", 0.676, 0.9059, 0.8481], ["O", 0.8332, 0.6714, 0.9595], ["O", 0.3506, 0.0746, 0.7676], ["Lu", 0.1274, 0.9488, 0.7605], ["O", 0.6637, 0.3522, 0.9584], ["Ta", 0.0136, 0.9631, 0.9099], ["Lu", 0.6019, 0.7442, 0.7571], ["Lu", 0.6689, 0.6842, 0.9367], ["O", 0.345, 0.5667, 0.8423], ["O", 0.6628, 0.8704, 0.9577], ["Lu", 0.5093, 0.7002, 0.6924], ["O", 0.0295, 0.7731, 0.7935], ["O", 0.8369, 0.2888, 0.831], ["O", 0.3299, 0.1625, 0.9606], ["O", 0.4399, 0.987, 0.8918], ["O", 0.425, 0.8515, 0.8347], ["O", 0.9567, 0.9669, 0.7368], ["O", 0.8725, 0.4792, 0.7881], ["Lu", 0.0062, 0.6682, 0.9363], ["Ta", 0.143, 0.4887, 0.6858], ["O", 0.6552, 0.3677, 0.6692], ["Ta", 0.5314, 0.8929, 0.8722], ["Ta", 0.3622, 0.7002, 0.8082], ["O", 0.4901, 0.9748, 0.6677], ["O", 0.8219, 0.1141, 0.7275]]}, "structure_after_r2scan": {"lattice_angstrom": [[9.567, 5.524, 0.0], [-9.567, 5.524, 0.0], [0.0, 0.0, 44.707]], "sites_fractional": [["Ga", 0.9959, 0.4982, 0.6263], ["Ga", 0.1638, 0.8299, 0.6252], ["Ga", 0.9981, 0.9971, 0.6286], ["Ga", 0.1657, 0.3306, 0.6255], ["Ga", 0.3318, 0.6657, 0.6258], ["Ga", 0.3362, 0.1632, 0.6272], ["Ga", 0.5027, 0.5011, 0.6276], ["Ga", 0.6719, 0.8425, 0.6277], ["Ga", 0.5003, 0.9992, 0.6271], ["Ga", 0.666, 0.3336, 0.6292], ["Ga", 0.8301, 0.6619, 0.6291], ["Ga", 0.8314, 0.1671, 0.6278], ["N", 0.165, 0.6631, 0.6124], ["N", 0.3327, 0.9965, 0.6122], ["N", 0.1674, 0.1646, 0.6138], ["N", 0.3338, 0.4987, 0.6132], ["N", 0.4989, 0.8315, 0.613], ["N", 0.4996, 0.3334, 0.6135], ["N", 0.6679, 0.6712, 0.6137], ["N", 0.8374, 0.0046, 0.6128], ["N", 0.6645, 0.1679, 0.6133], ["N", 0.8314, 0.4978, 0.6131], ["N", 0.9963, 0.8299, 0.6134], ["N", 0.9994, 0.3323, 0.613], ["Ga", 0.1664, 0.6661, 0.569], ["Ga", 0.3338, 0.9998, 0.5691], ["Ga", 0.1666, 0.1657, 0.5698], ["Ga", 0.334, 0.4999, 0.5694], ["Ga", 0.5003, 0.8335, 0.5694], ["Ga", 0.5003, 0.3334, 0.5699], ["Ga", 0.6674, 0.6678, 0.5701], ["Ga", 0.8341, 0.0008, 0.5696], ["Ga", 0.6663, 0.1674, 0.5699], ["Ga", 0.8326, 0.4998, 0.5697], ["Ga", 0.9986, 0.8326, 0.5698], ["Ga", 0.9993, 0.3328, 0.5694], ["N", 0.0, 0.5, 0.5552], ["N", 0.1667, 0.8333, 0.5552], ["N", 0.0, 0.0, 0.5552], ["N", 0.1667, 0.3333, 0.5552], ["N", 0.3333, 0.6667, 0.5552], ["N", 0.3333, 0.1667, 0.5552], ["N", 0.5, 0.5, 0.5552], ["N", 0.6667, 0.8333, 0.5552], ["N", 0.5, 0.0, 0.5552], ["N", 0.6667, 0.3333, 0.5552], ["N", 0.8333, 0.6667, 0.5552], ["N", 0.8333, 0.1667, 0.5552], ["Ga", 0.0, 0.5, 0.5114], ["Ga", 0.1667, 0.8333, 0.5114], ["Ga", 0.0, 0.0, 0.5114], ["Ga", 0.1667, 0.3333, 0.5114], ["Ga", 0.3333, 0.6667, 0.5114], ["Ga", 0.3333, 0.1667, 0.5114], ["Ga", 0.5, 0.5, 0.5114], ["Ga", 0.6667, 0.8333, 0.5114], ["Ga", 0.5, 0.0, 0.5114], ["Ga", 0.6667, 0.3333, 0.5114], ["Ga", 0.8333, 0.6667, 0.5114], ["Ga", 0.8333, 0.1667, 0.5114], ["N", 0.1667, 0.6667, 0.4971], ["N", 0.3333, 1.0, 0.4971], ["N", 0.1667, 0.1667, 0.4971], ["N", 0.3333, 0.5, 0.4971], ["N", 0.5, 0.8333, 0.4971], ["N", 0.5, 0.3333, 0.4971], ["N", 0.6667, 0.6667, 0.4971], ["N", 0.8333, 1.0, 0.4971], ["N", 0.6667, 0.1667, 0.4971], ["N", 0.8333, 0.5, 0.4971], ["N", 0.0, 0.8333, 0.4971], ["N", 1.0, 0.3333, 0.4971], ["Ga", 0.1667, 0.6667, 0.4533], ["Ga", 0.3333, 1.0, 0.4533], ["Ga", 0.1667, 0.1667, 0.4533], ["Ga", 0.3333, 0.5, 0.4533], ["Ga", 0.5, 0.8333, 0.4533], ["Ga", 0.5, 0.3333, 0.4533], ["Ga", 0.6667, 0.6667, 0.4533], ["Ga", 0.8333, 1.0, 0.4533], ["Ga", 0.6667, 0.1667, 0.4533], ["Ga", 0.8333, 0.5, 0.4533], ["Ga", 0.0, 0.8333, 0.4533], ["Ga", 1.0, 0.3333, 0.4533], ["N", 0.0, 0.5, 0.439], ["N", 0.1667, 0.8333, 0.439], ["N", 0.0, 0.0, 0.439], ["N", 0.1667, 0.3333, 0.439], ["N", 0.3333, 0.6667, 0.439], ["N", 0.3333, 0.1667, 0.439], ["N", 0.5, 0.5, 0.439], ["N", 0.6667, 0.8333, 0.439], ["N", 0.5, 0.0, 0.439], ["N", 0.6667, 0.3333, 0.439], ["N", 0.8333, 0.6667, 0.439], ["N", 0.8333, 0.1667, 0.439], ["Ga", 0.0, 0.5, 0.3952], ["Ga", 0.1667, 0.8333, 0.3952], ["Ga", 0.0, 0.0, 0.3952], ["Ga", 0.1667, 0.3333, 0.3952], ["Ga", 0.3333, 0.6667, 0.3952], ["Ga", 0.3333, 0.1667, 0.3952], ["Ga", 0.5, 0.5, 0.3952], ["Ga", 0.6667, 0.8333, 0.3952], ["Ga", 0.5, 0.0, 0.3952], ["Ga", 0.6667, 0.3333, 0.3952], ["Ga", 0.8333, 0.6667, 0.3952], ["Ga", 0.8333, 0.1667, 0.3952], ["N", 0.1667, 0.6667, 0.3809], ["N", 0.3333, 1.0, 0.3809], ["N", 0.1667, 0.1667, 0.3809], ["N", 0.3333, 0.5, 0.3809], ["N", 0.5, 0.8333, 0.3809], ["N", 0.5, 0.3333, 0.3809], ["N", 0.6667, 0.6667, 0.3809], ["N", 0.8333, 1.0, 0.3809], ["N", 0.6667, 0.1667, 0.3809], ["N", 0.8333, 0.5, 0.3809], ["N", 0.0, 0.8333, 0.3809], ["N", 1.0, 0.3333, 0.3809], ["H", 0.3333, 1.0, 0.3581], ["H", 0.1667, 0.1667, 0.3581], ["H", 0.3333, 0.5, 0.3581], ["H", 0.5, 0.8333, 0.3581], ["H", 0.6667, 0.6667, 0.3581], ["H", 0.6667, 0.1667, 0.3581], ["H", 0.8333, 0.5, 0.3581], ["H", 0.0, 0.8333, 0.3581], ["H", 1.0, 0.3333, 0.3581], ["Ga", 0.0022, 0.4996, 0.0034], ["Ga", 0.1702, 0.8337, 0.0017], ["Ga", 1.0, 0.998, 0.9944], ["Ga", 0.1673, 0.3299, 0.0021], ["Ga", 0.3341, 0.6682, 0.002], ["Ga", 0.3342, 0.1674, 0.0009], ["Ga", 0.4979, 0.4992, 0.9988], ["Ga", 0.6669, 0.8406, 0.999], ["Ga", 0.5002, 0.0037, 0.0005], ["Ga", 0.6666, 0.3365, 0.9996], ["Ga", 0.8336, 0.6684, 0.0005], ["Ga", 0.8367, 0.168, 0.0011], ["N", 0.1685, 0.6669, 0.0164], ["N", 0.3362, 0.0021, 0.0153], ["N", 0.1623, 0.1611, 0.0137], ["N", 0.3333, 0.4997, 0.015], ["N", 0.5003, 0.8368, 0.0142], ["N", 0.5012, 0.3359, 0.0146], ["N", 0.665, 0.6705, 0.0131], ["N", 0.8378, 0.0002, 0.0134], ["N", 0.6689, 0.1699, 0.014], ["N", 0.8342, 0.501, 0.0146], ["N", 0.0018, 0.8368, 0.0134], ["N", 0.0013, 0.3318, 0.0154], ["Ga", 0.1673, 0.6672, 0.0591], ["Ga", 0.334, 0.0004, 0.0584], ["Ga", 0.1649, 0.1644, 0.0575], ["Ga", 0.3338, 0.4999, 0.0583], ["Ga", 0.5005, 0.8341, 0.0581], ["Ga", 0.5003, 0.334, 0.0579], ["Ga", 0.6659, 0.6672, 0.0573], ["Ga", 0.835, 0.9995, 0.0572], ["Ga", 0.6669, 0.1674, 0.0578], ["Ga", 0.8328, 0.5001, 0.0582], ["Ga", 0.0002, 0.835, 0.0573], ["Ga", 0.0001, 0.3327, 0.0588], ["N", 0.0, 0.5, 0.0724], ["N", 0.1667, 0.8333, 0.0724], ["N", 0.0, 0.0, 0.0724], ["N", 0.1667, 0.3333, 0.0724], ["N", 0.3333, 0.6667, 0.0724], ["N", 0.3333, 0.1667, 0.0724], ["N", 0.5, 0.5, 0.0724], ["N", 0.6667, 0.8333, 0.0724], ["N", 0.5, 0.0, 0.0724], ["N", 0.6667, 0.3333, 0.0724], ["N", 0.8333, 0.6667, 0.0724], ["N", 0.8333, 0.1667, 0.0724], ["Ga", 0.0, 0.5, 0.1162], ["Ga", 0.1667, 0.8333, 0.1162], ["Ga", 0.0, 0.0, 0.1162], ["Ga", 0.1667, 0.3333, 0.1162], ["Ga", 0.3333, 0.6667, 0.1162], ["Ga", 0.3333, 0.1667, 0.1162], ["Ga", 0.5, 0.5, 0.1162], ["Ga", 0.6667, 0.8333, 0.1162], ["Ga", 0.5, 0.0, 0.1162], ["Ga", 0.6667, 0.3333, 0.1162], ["Ga", 0.8333, 0.6667, 0.1162], ["Ga", 0.8333, 0.1667, 0.1162], ["N", 0.1667, 0.6667, 0.1305], ["N", 0.3333, 1.0, 0.1305], ["N", 0.1667, 0.1667, 0.1305], ["N", 0.3333, 0.5, 0.1305], ["N", 0.5, 0.8333, 0.1305], ["N", 0.5, 0.3333, 0.1305], ["N", 0.6667, 0.6667, 0.1305], ["N", 0.8333, 1.0, 0.1305], ["N", 0.6667, 0.1667, 0.1305], ["N", 0.8333, 0.5, 0.1305], ["N", 0.0, 0.8333, 0.1305], ["N", 1.0, 0.3333, 0.1305], ["Ga", 0.1667, 0.6667, 0.1743], ["Ga", 0.3333, 1.0, 0.1743], ["Ga", 0.1667, 0.1667, 0.1743], ["Ga", 0.3333, 0.5, 0.1743], ["Ga", 0.5, 0.8333, 0.1743], ["Ga", 0.5, 0.3333, 0.1743], ["Ga", 0.6667, 0.6667, 0.1743], ["Ga", 0.8333, 1.0, 0.1743], ["Ga", 0.6667, 0.1667, 0.1743], ["Ga", 0.8333, 0.5, 0.1743], ["Ga", 0.0, 0.8333, 0.1743], ["Ga", 1.0, 0.3333, 0.1743], ["N", 0.0, 0.5, 0.1886], ["N", 0.1667, 0.8333, 0.1886], ["N", 0.0, 0.0, 0.1886], ["N", 0.1667, 0.3333, 0.1886], ["N", 0.3333, 0.6667, 0.1886], ["N", 0.3333, 0.1667, 0.1886], ["N", 0.5, 0.5, 0.1886], ["N", 0.6667, 0.8333, 0.1886], ["N", 0.5, 0.0, 0.1886], ["N", 0.6667, 0.3333, 0.1886], ["N", 0.8333, 0.6667, 0.1886], ["N", 0.8333, 0.1667, 0.1886], ["Ga", 0.0, 0.5, 0.2324], ["Ga", 0.1667, 0.8333, 0.2324], ["Ga", 0.0, 0.0, 0.2324], ["Ga", 0.1667, 0.3333, 0.2324], ["Ga", 0.3333, 0.6667, 0.2324], ["Ga", 0.3333, 0.1667, 0.2324], ["Ga", 0.5, 0.5, 0.2324], ["Ga", 0.6667, 0.8333, 0.2324], ["Ga", 0.5, 0.0, 0.2324], ["Ga", 0.6667, 0.3333, 0.2324], ["Ga", 0.8333, 0.6667, 0.2324], ["Ga", 0.8333, 0.1667, 0.2324], ["N", 0.1667, 0.6667, 0.2467], ["N", 0.3333, 1.0, 0.2467], ["N", 0.1667, 0.1667, 0.2467], ["N", 0.3333, 0.5, 0.2467], ["N", 0.5, 0.8333, 0.2467], ["N", 0.5, 0.3333, 0.2467], ["N", 0.6667, 0.6667, 0.2467], ["N", 0.8333, 1.0, 0.2467], ["N", 0.6667, 0.1667, 0.2467], ["N", 0.8333, 0.5, 0.2467], ["N", 0.0, 0.8333, 0.2467], ["N", 1.0, 0.3333, 0.2467], ["H", 0.3333, 1.0, 0.2695], ["H", 0.1667, 0.1667, 0.2695], ["H", 0.3333, 0.5, 0.2695], ["H", 0.5, 0.8333, 0.2695], ["H", 0.6667, 0.6667, 0.2695], ["H", 0.6667, 0.1667, 0.2695], ["H", 0.8333, 0.5, 0.2695], ["H", 0.0, 0.8333, 0.2695], ["H", 1.0, 0.3333, 0.2695], ["O", 0.4933, 0.4989, 0.9578], ["O", 0.9337, 0.5701, 0.852], ["O", 0.9925, 0.7191, 0.736], ["Lu", 0.107, 0.0835, 0.837], ["Ta", 0.6936, 0.0503, 0.6986], ["Ta", 0.9234, 0.0706, 0.7623], ["O", 0.2132, 0.1028, 0.9063], ["O", 0.1409, 0.4663, 0.7262], ["Lu", 0.3138, 0.9933, 0.932], ["Lu", 0.3877, 0.1179, 0.8659], ["Ta", 0.6715, 0.2511, 0.8185], ["O", 0.1691, 0.6483, 0.8109], ["O", 0.9836, 0.0399, 0.8766], ["O", 0.99, 0.9857, 0.9514], ["O", 0.1596, 0.233, 0.7367], ["O", 0.6899, 0.676, 0.7143], ["O", 0.2366, 0.4852, 0.7864], ["O", 0.3183, 0.6389, 0.6689], ["O", 0.1008, 0.5399, 0.9087], ["Ta", 0.8664, 0.5998, 0.7652], ["Ta", 0.1842, 0.4966, 0.9422], ["O", 0.6479, 0.5923, 0.8466], ["O", 0.5962, 0.1244, 0.7186], ["Lu", 0.5184, 0.2768, 0.7582], ["Lu", 0.7478, 0.7939, 0.8208], ["Lu", 0.1739, 0.1558, 0.6936], ["O", 0.1963, 0.9486, 0.8424], ["O", 0.396, 0.3717, 0.7747], ["O", 0.7566, 0.93, 0.7799], ["O", 0.8342, 0.1549, 0.9599], ["O", 0.6927, 0.3774, 0.8667], ["O", 0.3143, 0.2449, 0.8434], ["Ta", 0.2759, 0.4141, 0.752], ["Ta", 0.6759, 0.0422, 0.9377], ["Lu", 0.899, 0.3791, 0.8772], ["O", 0.0018, 0.9932, 0.6695], ["O", 0.6342, 0.1627, 0.7819], ["O", 0.4287, 0.7731, 0.7703], ["Ta", 0.0846, 0.7484, 0.835], ["O", 0.8373, 0.7623, 0.9016], ["Lu", 0.4572, 0.4421, 0.8217], ["O", 0.8521, 0.5144, 0.9073], ["O", 0.1019, 0.8453, 0.9083], ["O", 0.5932, 0.8748, 0.7229], ["O", 0.9166, 0.7765, 0.8456], ["O", 0.1682, 0.8168, 0.6664], ["O", 0.7325, 0.2248, 0.9119], ["Ta", 0.6372, 0.4772, 0.6967], ["O", 0.3266, 0.1321, 0.6678], ["O", 0.1969, 0.7108, 0.8649], ["O", 0.4708, 0.2343, 0.9083], ["Ta", 0.7859, 0.6012, 0.8717], ["O", 0.7301, 0.4688, 0.7361], ["O", 0.1849, 0.8243, 0.9617], ["O", 0.5312, 0.6571, 0.8015], ["O", 0.1625, 0.3346, 0.6688], ["O", 0.5519, 0.1028, 0.8435], ["O", 0.4405, 0.7312, 0.8857], ["O", 0.2786, 0.4633, 0.9081], ["Lu", 0.0257, 0.4157, 0.8071], ["O", 0.6814, 0.9663, 0.9016], ["O", 0.0411, 0.0264, 0.7921], ["O", 0.5868, 0.356, 0.8063], ["O", 0.8076, 0.1704, 0.6679], ["Ta", 0.6617, 0.3543, 0.9171], ["Lu", 0.9287, 0.8123, 0.6999], ["O", 0.9899, 0.2388, 0.7829], ["O", 0.6246, 0.5113, 0.9053], ["O", 0.8174, 0.6431, 0.6696], ["Ta", 0.3133, 0.954, 0.6889], ["Ta", 0.2486, 0.5757, 0.8745], ["O", 0.1858, 0.9883, 0.7131], ["O", 0.3303, 0.8608, 0.7205], ["O", 0.0281, 0.5007, 0.9625], ["O", 0.4163, 0.566, 0.7308], ["Lu", 0.3437, 0.316, 0.9297], ["O", 0.5189, 0.5221, 0.6688], ["O", 0.0905, 0.419, 0.8556], ["O", 0.6713, 0.8806, 0.6679], ["O", 0.3254, 0.6509, 0.9603], ["O", 0.4729, 0.344, 0.7155], ["O", 0.5108, 0.0164, 0.9579], ["O", 0.0079, 0.4929, 0.668], ["O", 0.7578, 0.6724, 0.7795], ["Lu", 0.4882, 0.974, 0.7544], ["O", 0.174, 0.3342, 0.9599], ["O", 0.6833, 0.9099, 0.8462], ["O", 0.8329, 0.6693, 0.9596], ["O", 0.3572, 0.0636, 0.7648], ["Lu", 0.1321, 0.9343, 0.7609], ["O", 0.6651, 0.3498, 0.9585], ["Ta", 0.0153, 0.9583, 0.9098], ["Lu", 0.612, 0.7327, 0.7562], ["Lu", 0.6698, 0.6801, 0.9359], ["O", 0.3469, 0.5529, 0.8413], ["O", 0.6609, 0.8649, 0.9573], ["Lu", 0.523, 0.7007, 0.6913], ["O", 0.0324, 0.7558, 0.7936], ["O", 0.842, 0.279, 0.834], ["O", 0.3293, 0.1616, 0.9608], ["O", 0.4316, 0.9777, 0.8937], ["O", 0.4252, 0.8376, 0.8313], ["O", 0.9612, 0.9518, 0.7369], ["O", 0.8726, 0.4605, 0.7882], ["Lu", 0.0058, 0.6662, 0.9366], ["Ta", 0.1527, 0.487, 0.686], ["O", 0.6579, 0.3611, 0.6694], ["Ta", 0.5382, 0.9091, 0.868], ["Ta", 0.3622, 0.6827, 0.8065], ["O", 0.4876, 0.9878, 0.6683], ["O", 0.8412, 0.108, 0.7268]]}, "definitions": "The barrier for holes is the channel's valence edge less the insulator's, and that for electrons is the insulator's conduction edge less the channel's. By our own rule, the glass's valence edge passes over one filled level for every 20 anions, which in oxides usually puts it 0.2 to 0.7 eV under the highest, and with nitrogen can put it further. Its conduction edge passes over up to as many empty levels that are spread over fewer than ten atoms.", "run_times": ["r²SCAN and HSE06 on the channel's crystal (4 atoms): 11 s on 16 vCPUs (Intel Xeon).", "melt, quench and vibrations of the glass with PET-MAD, 6 runs (96 atoms): 1,146 to 2,656 s each on 4 vCPUs (AMD EPYC, Intel Xeon).", "r²SCAN relaxation of the glass in the DFT code, 6 runs (96 atoms): 163 to 670 s each on 16 vCPUs (AMD EPYC, Intel Xeon).", "levels of the glass in the DFT code, once with HSE06 and twice with dielectric-dependent PBE0, 6 runs (96 atoms): 315 to 1,113 s each on 16 vCPUs (AMD EPYC, Intel Xeon).", "melt and quench of the insulator on the channel with PET-MAD, 10 runs (279 atoms): 763 to 3,593 s each on 16 vCPUs (AMD EPYC, Intel Xeon).", "r²SCAN relaxation of the stack in the DFT code, 10 runs (369 atoms): 353 to 608 s each on 16 vCPUs (AMD EPYC, Intel Xeon)."]}